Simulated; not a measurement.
{"formula": "V3Pd", "space_group": "Pm-3n", "property": "Bader charges", "method": {"name": "r²SCAN, with Bader's analysis of the density", "program": "our DFT code", "known_error": "In our tests on over 100 crystals, our DFT code's and VASP's mean charges of an element differed by 0.01 e in the median, and by about 0.3 e at most, in perchlorates, where our DFT code's match a calculation with all the electrons."}, "notes": ["A Bader charge is not an oxidation state: in a salt it's usually smaller, and in an alloy it also counts how the atoms share the space.", "Our own script averages the atoms' charges, and gives any maximum of the density on a bond between two like atoms of a non-metal or metalloid to those atoms.", "Electrons between the atoms, as in an electride, count as an atom's unless the density has a maximum there.", "The remaining notes are on the crystal's structure and ground state.", "r²SCAN can give a metal moments that are too large, or that the real one lacks, and can choose the wrong order."], "caution": "The crystal's structure or ground state is in some doubt; see the notes after the results.", "structure": {"cell": {"a": 4.799}, "sites": [["V", "6c", 0.25, 0, 0.5], ["Pd", "2a", 0, 0, 0]], "relaxed_in": "r²SCAN", "starting_structure": "a measured one from the Crystallography Open Database"}, "values": {"mean_charges_e": {"V": 0.62, "Pd": -1.85}, "mean_basin_volumes_Å3": {"V": 11.7, "Pd": 20.3}}, "ground_state": {"method": "r²SCAN", "program": "our DFT code", "energy_above_hull_meV_per_atom": 4, "magnetic_order": "antiferromagnetic"}, "notes_on_the_results": {"notes": ["The remaining notes are on the crystal's structure and ground state.", "Learned potentials relaxed some other structures of this formula and put them higher, and DFT didn't calculate them, so one may still be lower."]}, "run_times": {"this_property": ["Our DFT code, r²SCAN single point with Bader charges (8 atoms, 864 k-points, spin-polarised): 72 s on 16 vCPUs (AMD EPYC)."]}}